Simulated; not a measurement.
{"material": "amorphous Si₀.₆La₀.₄O₁.₈ on monolayer MoS₂", "family": "amorphous insulators on monolayer channels", "design": {"channel": "MoS2", "host": "Si", "guest": "La", "share": 0.4, "nitrogen": 0}, "what": "one periodic stack of amorphous Si₀.₆La₀.₄O₁.₈ and monolayer MoS₂, with two interfaces", "formula": "La16Mo12H8O76S24Si24", "method": "A stack is periodic, with one perfect trigonal prismatic sheet of 12 formula units between the two faces of a film of the insulator. The film was melted and quenched alone by the learned potential PET-MAD, with every mass set to 25 u, and four hydrogens on each face, which extra anions balance (two H₂O in an oxide). Restraints kept it within 21 Å, the anions apart, and each hydrogen on an anion near its face. That potential, with D3's dispersion, laid the sheet on the film and set the stack's height. Then r²SCAN+rVV10 relaxed its atoms for up to about eight steps at Γ, and r²SCAN at one other k-point lined up the sheet and the film's middle by the potentials at their atoms. The insulator's edges are medians over 6 cells of the glass alone, which PET-MAD quenched and r²SCAN relaxed. They are from PBE0 with 1/ε∞ of exact exchange, in one snapshot of PET-MAD's zero-point and 300 K vibrations. The sheet is cut from the 2H crystal, as r²SCAN+rVV10 relaxes that. Its edges are the free sheet's in HSE06, each moved as spin–orbit coupling moves r²SCAN's. The code is our DFT code, but for the crystal, the spin–orbit shifts and the glass's ε∞, which are VASP's.", "check_against_measurements": {"summary": "This method failed its check, against 20 barriers for holes by photoemission on MoS₂ and WS₂ of one or more layers. A change of insulator was 1.31 eV off (root mean square), where 0.5 was allowed and predicting no change gives 1.28. The values were 1.0 eV off, and the worst, one each of TiO₂ and ZnO, 2.5 eV. Three changes of channel on silica were 0.95 eV off, against 0.57. Six conduction edges by internal photoemission were from 0.4 eV too low to 1.4 eV too high. These figures are from before hydrogen was tethered to the anions in the melt. The channel's gap, which the barrier for electrons subtracts, is unchecked, as are the density, the permittivity and the bonds.", "properties": {}}, "caveats": ["The barriers rest on the dipoles of the film's faces, which the potential and the assumed amount of hydrogen set, and the standard errors leave that out. The potential feels no long-range field, and nothing keeps a film unpolarised. So a stack's barriers are for the film's middle, between faces whose own can differ by 2 eV. An insulator that is grown on a sheet may meet it quite differently, and its screening of the sheet's gap isn't included.", "A stack has a gap if r²SCAN gives it over 0.3 eV at its one k-point. The others are averaged in, and the mean is unsound if they are the majority.", "By our own rule, a cell is partly crystallised if its cations' strongest Bragg peak is over half a perfect crystal's. Glassy ones have 0.15 to 0.4 of it, and some lie between.", "The hybrid's gaps of these glasses can miss those of real films by about 2 eV either way. Silica's is 9.9 eV against a measured 8.9 (Afanas'ev and Stesmans, 2000).", "The quick quench leaves defects in some films, such as molecules of water, or silicon with under four anions."], "against_photoemission": "This very pair wasn't compared. In the check's SiO₂ on monolayer MoS₂, the insulator's conduction edge over the channel's valence edge is 1.41 eV above one group's measured value. In the check's SiO₂ on multilayer MoS₂, the insulator's conduction edge over the channel's valence edge is 0.97 eV above one group's measured value. This design may miss by another amount.", "this_stack": {"electron_barrier_ev": 2.772, "hole_barrier_ev": 2.493, "r2scan_gap_at_one_k_point_ev": 1.988}, "mean_of_all_stacks": {"electron_barrier_ev": 3.335, "hole_barrier_ev": 1.93, "percent_with_a_gap": 100.0}, "partly_crystallised": false, "strongest_bragg_peak_of_the_cations": 0.294, "closest_pair_across_without_hydrogen": {"atoms": "S–O", "angstrom": 2.69}, "hydrogens_on_no_anion": 0, "oxygens_with_two_or_more_hydrogens": 1, "silicons_with_under_four_anions": 0, "quench_ps": 15.0, "structure_from_learned_potential": {"lattice_angstrom": [[11.0, 0.0, 0.0], [-5.5, 9.526, 0.0], [0.0, 0.0, 24.923]], "sites_fractional": [["Mo", 0.1651, 0.656, 0.0476], ["S", 0.8343, 0.3243, 0.9845], ["S", 0.8325, 0.3242, 0.1092], ["Mo", 0.3321, 0.9903, 0.0472], ["S", 1.0, 0.6567, 0.9846], ["S", 0.9984, 0.6573, 0.1093], ["Mo", 0.1659, 0.1561, 0.0471], ["S", 0.8332, 0.8231, 0.9843], ["S", 0.8341, 0.8246, 0.1091], ["Mo", 0.3326, 0.4908, 0.0468], ["S", 0.0014, 0.1577, 0.9849], ["S", 0.999, 0.1551, 0.1094], ["Mo", 0.4999, 0.8246, 0.0468], ["S", 0.1643, 0.4888, 0.9858], ["S", 0.1666, 0.4902, 0.1099], ["Mo", 0.501, 0.3249, 0.0468], ["S", 0.1663, 0.9904, 0.9844], ["S", 0.1654, 0.9897, 0.1093], ["Mo", 0.6679, 0.6573, 0.047], ["S", 0.3331, 0.3239, 0.9845], ["S", 0.3331, 0.3241, 0.1087], ["Mo", 0.8337, 0.9901, 0.0463], ["S", 0.5011, 0.6576, 0.985], ["S", 0.5004, 0.6586, 0.1087], ["Mo", 0.6675, 0.1576, 0.0465], ["S", 0.3319, 0.8238, 0.9859], ["S", 0.3332, 0.8244, 0.1096], ["Mo", 0.8331, 0.4907, 0.0467], ["S", 0.4992, 0.1574, 0.9848], ["S", 0.5005, 0.1574, 0.1087], ["Mo", 0.9993, 0.8232, 0.0467], ["S", 0.6669, 0.4908, 0.9843], ["S", 0.6674, 0.4907, 0.1092], ["Mo", 0.9993, 0.3225, 0.0477], ["S", 0.6662, 0.9904, 0.9841], ["S", 0.6676, 0.9915, 0.1087], ["Si", 0.1178, 0.2648, 0.2893], ["Si", 0.1922, 0.5577, 0.3347], ["O", 0.6088, 0.6629, 0.5483], ["O", 0.6436, 0.6443, 0.6529], ["O", 0.8061, 0.8612, 0.7532], ["La", 0.0841, 0.7536, 0.6361], ["O", 0.5988, 0.1503, 0.4691], ["O", 0.2637, 0.9601, 0.2732], ["Si", 0.3197, 0.1268, 0.2802], ["Si", 0.991, 0.2555, 0.5317], ["Si", 0.5297, 0.4956, 0.4385], ["O", 0.8866, 0.8334, 0.3913], ["Si", 0.712, 0.7627, 0.3744], ["Si", 0.9997, 0.9717, 0.5385], ["O", 0.9934, 0.1868, 0.3325], ["O", 0.0594, 0.7632, 0.441], ["O", 0.1145, 0.9775, 0.4973], ["O", 0.0278, 0.4914, 0.3526], ["O", 0.0747, 0.7462, 0.5405], ["La", 0.6819, 0.1193, 0.8405], ["O", 0.6894, 0.9118, 0.5918], ["O", 0.279, 0.317, 0.718], ["Si", 0.365, 0.26, 0.5787], ["Si", 0.3301, 0.7563, 0.7351], ["O", 0.1629, 0.1225, 0.7965], ["O", 0.0729, 0.3087, 0.7715], ["O", 0.2189, 0.2151, 0.6123], ["O", 0.9619, 0.2906, 0.5895], ["O", 0.6577, 0.6489, 0.8196], ["O", 0.6318, 0.1132, 0.6387], ["La", 0.796, 0.3389, 0.6285], ["O", 0.2928, 0.6093, 0.3858], ["O", 0.6919, 0.8968, 0.3784], ["O", 0.2066, 0.9226, 0.8424], ["La", 0.73, 0.9606, 0.6879], ["O", 0.2181, 0.8006, 0.7141], ["Si", 0.5285, 0.5881, 0.6043], ["O", 0.4952, 0.3973, 0.3868], ["O", 0.7911, 0.1423, 0.7486], ["O", 0.1457, 0.3669, 0.5089], ["O", 0.821, 0.5768, 0.6073], ["O", 0.1802, 0.2175, 0.4288], ["La", 0.4203, 0.6182, 0.8239], ["O", 0.6872, 0.4373, 0.6941], ["O", 0.8648, 0.3608, 0.804], ["O", 0.4292, 0.1836, 0.3293], ["O", 0.8449, 0.8438, 0.5217], ["La", 0.737, 0.4842, 0.7946], ["O", 0.8567, 0.5826, 0.3877], ["La", 0.5853, 0.4357, 0.3001], ["O", 0.7958, 0.3782, 0.5228], ["O", 0.3479, 0.8494, 0.6123], ["O", 0.3207, 0.2569, 0.5159], ["La", 0.0411, 0.8878, 0.7724], ["O", 0.9938, 0.1092, 0.6732], ["Si", 0.2515, 0.3286, 0.4765], ["O", 0.6767, 0.669, 0.3225], ["O", 0.481, 0.4963, 0.2211], ["O", 0.0743, 0.798, 0.3363], ["O", 0.6279, 0.8702, 0.8251], ["Si", 0.9221, 0.301, 0.7577], ["La", 0.3602, 0.1862, 0.8609], ["O", 0.064, 0.248, 0.2275], ["O", 0.8722, 0.2166, 0.4834], ["O", 0.3115, 0.6208, 0.8961], ["Si", 0.1059, 0.0769, 0.6476], ["O", 0.3848, 0.4814, 0.4622], ["O", 0.8822, 0.8974, 0.8518], ["Si", 0.9732, 0.7479, 0.3865], ["O", 0.2977, 0.5978, 0.7312], ["Si", 0.8662, 0.4473, 0.3618], ["O", 0.211, 0.1851, 0.2896], ["La", 0.5266, 0.0046, 0.5534], ["O", 0.6304, 0.6643, 0.4276], ["O", 0.3195, 0.3712, 0.8235], ["O", 0.5858, 0.2999, 0.8455], ["O", 0.9509, 0.6704, 0.818], ["O", 0.176, 0.0034, 0.6814], ["O", 0.3207, 0.9311, 0.4822], ["O", 0.8943, 0.7012, 0.6987], ["O", 0.4681, 0.4224, 0.5972], ["O", 0.4248, 0.0533, 0.7811], ["O", 0.4834, 0.8723, 0.712], ["O", 0.9544, 0.3867, 0.7003], ["La", 0.4385, 0.7953, 0.4323], ["O", 0.2318, 0.7007, 0.2989], ["Si", 0.7569, 0.5905, 0.6663], ["Si", 0.7604, 0.2747, 0.472], ["O", 0.374, 0.7337, 0.5279], ["Si", 0.3169, 0.6957, 0.5882], ["O", 0.6453, 0.9013, 0.4906], ["O", 0.4043, 0.6218, 0.6173], ["O", 0.331, 0.781, 0.8014], ["O", 0.7687, 0.3976, 0.3107], ["O", 0.4117, 0.216, 0.2272], ["O", 0.455, 0.987, 0.8772], ["O", 0.2059, 0.4351, 0.3023], ["O", 0.4266, 0.1593, 0.591], ["Si", 0.7404, 0.8201, 0.8136], ["La", 0.4222, 0.0507, 0.6878], ["La", 0.8135, 0.5959, 0.5123], ["O", 0.6031, 0.4406, 0.4799], ["O", 0.3406, 0.9136, 0.3717], ["Si", 0.2067, 0.2781, 0.7763], ["Si", 0.2379, 0.8445, 0.3206], ["O", 0.1601, 0.5875, 0.6092], ["O", 0.8771, 0.1278, 0.8758], ["La", 0.4027, 0.1497, 0.4198], ["Si", 0.1552, 0.8525, 0.4925], ["La", 0.9251, 0.0847, 0.4083], ["O", 0.9897, 0.1078, 0.5278], ["Si", 0.3506, 0.9273, 0.8269], ["O", 0.0285, 0.9504, 0.6], ["O", 0.8055, 0.3367, 0.4118], ["La", 0.1676, 0.4045, 0.6671], ["Si", 0.6913, 0.8351, 0.5378], ["H", 0.017, 0.2987, 0.2177], ["H", 0.4398, 0.1699, 0.201], ["H", 0.4242, 0.4212, 0.1962], ["H", 0.4915, 0.5814, 0.2056], ["H", 0.3095, 0.7041, 0.9064], ["H", 0.9652, 0.2144, 0.8763], ["H", 0.8966, 0.9913, 0.8637], ["H", 0.0127, 0.6859, 0.8478]]}, "structure_after_r2scan": {"lattice_angstrom": [[11.0, 0.0, 0.0], [-5.5, 9.526, 0.0], [0.0, 0.0, 24.923]], "sites_fractional": [["Mo", 0.153, 0.6417, 0.0464], ["S", 0.8212, 0.3094, 0.9833], ["S", 0.8191, 0.3081, 0.1089], ["Mo", 0.3192, 0.9756, 0.0468], ["S", 0.9867, 0.6422, 0.9834], ["S", 0.9862, 0.6423, 0.1088], ["Mo", 0.1528, 0.1418, 0.0473], ["S", 0.8195, 0.8078, 0.9833], ["S", 0.8205, 0.8098, 0.1089], ["Mo", 0.3191, 0.4765, 0.0461], ["S", 0.9888, 0.1424, 0.984], ["S", 0.9845, 0.1396, 0.1091], ["Mo", 0.4862, 0.8099, 0.0454], ["S", 0.1511, 0.4737, 0.9841], ["S", 0.153, 0.4755, 0.1094], ["Mo", 0.4877, 0.3107, 0.047], ["S", 0.1538, 0.9768, 0.9837], ["S", 0.1524, 0.9748, 0.1096], ["Mo", 0.6538, 0.6426, 0.0467], ["S", 0.3198, 0.3087, 0.9839], ["S", 0.3197, 0.3105, 0.1091], ["Mo", 0.8199, 0.9752, 0.0455], ["S", 0.4875, 0.6423, 0.9836], ["S", 0.4862, 0.6444, 0.1083], ["Mo", 0.6537, 0.1424, 0.0456], ["S", 0.3184, 0.8101, 0.9841], ["S", 0.3201, 0.8087, 0.1091], ["Mo", 0.8198, 0.4754, 0.0462], ["S", 0.4852, 0.1439, 0.9842], ["S", 0.4879, 0.1424, 0.1087], ["Mo", 0.9866, 0.8091, 0.0461], ["S", 0.6533, 0.4761, 0.9837], ["S", 0.6547, 0.4766, 0.1095], ["Mo", 0.9863, 0.3077, 0.0469], ["S", 0.6536, 0.9758, 0.9825], ["S", 0.6533, 0.9758, 0.108], ["Si", 0.1307, 0.2752, 0.2879], ["Si", 0.1985, 0.5659, 0.3337], ["O", 0.6144, 0.6654, 0.5478], ["O", 0.6489, 0.6491, 0.6532], ["O", 0.8035, 0.8589, 0.7556], ["La", 0.0917, 0.759, 0.6356], ["O", 0.6054, 0.1545, 0.4678], ["O", 0.2731, 0.9694, 0.2724], ["Si", 0.3332, 0.137, 0.2792], ["Si", 0.9974, 0.2595, 0.5319], ["Si", 0.535, 0.5031, 0.4361], ["O", 0.8931, 0.8399, 0.3911], ["Si", 0.72, 0.7724, 0.3735], ["Si", 0.0052, 0.9753, 0.5367], ["O", 0.005, 0.195, 0.3303], ["O", 0.0651, 0.765, 0.4392], ["O", 0.1186, 0.9808, 0.4947], ["O", 0.0338, 0.499, 0.3513], ["O", 0.0791, 0.7508, 0.5393], ["La", 0.6787, 0.1204, 0.8396], ["O", 0.6961, 0.9138, 0.5919], ["O", 0.2837, 0.3211, 0.7219], ["Si", 0.37, 0.2636, 0.5791], ["Si", 0.3356, 0.7595, 0.7368], ["O", 0.162, 0.1243, 0.799], ["O", 0.0741, 0.3111, 0.774], ["O", 0.225, 0.2205, 0.6135], ["O", 0.9678, 0.2927, 0.5902], ["O", 0.655, 0.6505, 0.8236], ["O", 0.6379, 0.1172, 0.638], ["La", 0.8033, 0.3434, 0.6296], ["O", 0.2987, 0.6152, 0.3848], ["O", 0.7034, 0.9085, 0.3782], ["O", 0.2037, 0.9202, 0.8429], ["La", 0.7347, 0.9617, 0.6881], ["O", 0.2227, 0.8014, 0.7148], ["Si", 0.5345, 0.5917, 0.6041], ["O", 0.4974, 0.4067, 0.3837], ["O", 0.7943, 0.1447, 0.7487], ["O", 0.1517, 0.3715, 0.5087], ["O", 0.8254, 0.5791, 0.6075], ["O", 0.1879, 0.2231, 0.4286], ["La", 0.4188, 0.6185, 0.8274], ["O", 0.698, 0.4478, 0.6965], ["O", 0.8635, 0.3622, 0.8042], ["O", 0.4433, 0.193, 0.3278], ["O", 0.85, 0.8467, 0.5207], ["La", 0.7361, 0.4869, 0.7969], ["O", 0.8605, 0.5895, 0.3839], ["La", 0.5974, 0.4475, 0.2994], ["O", 0.7941, 0.3776, 0.5249], ["O", 0.3553, 0.8531, 0.6127], ["O", 0.3265, 0.2609, 0.5162], ["La", 0.0409, 0.8921, 0.7714], ["O", 0.9976, 0.1056, 0.6746], ["Si", 0.2584, 0.3336, 0.4767], ["O", 0.6845, 0.68, 0.321], ["O", 0.4701, 0.4946, 0.2229], ["O", 0.0808, 0.8084, 0.335], ["O", 0.6263, 0.872, 0.8271], ["Si", 0.9244, 0.304, 0.7584], ["La", 0.3583, 0.1835, 0.8626], ["O", 0.0816, 0.256, 0.2251], ["O", 0.8785, 0.2229, 0.4839], ["O", 0.3031, 0.6238, 0.8992], ["Si", 0.111, 0.0785, 0.6468], ["O", 0.3914, 0.4865, 0.4621], ["O", 0.8807, 0.9004, 0.8546], ["Si", 0.9788, 0.7539, 0.3852], ["O", 0.3061, 0.6017, 0.7335], ["Si", 0.8721, 0.4529, 0.3615], ["O", 0.2289, 0.2008, 0.2888], ["La", 0.532, 0.0093, 0.5537], ["O", 0.6338, 0.6721, 0.4257], ["O", 0.3174, 0.3721, 0.8279], ["O", 0.5849, 0.2997, 0.8465], ["O", 0.9501, 0.6756, 0.8186], ["O", 0.1825, 0.0056, 0.6805], ["O", 0.3262, 0.9357, 0.4814], ["O", 0.9031, 0.715, 0.6967], ["O", 0.4751, 0.426, 0.5974], ["O", 0.4242, 0.0532, 0.7818], ["O", 0.4889, 0.8761, 0.7138], ["O", 0.9611, 0.3907, 0.7013], ["La", 0.4425, 0.7991, 0.4332], ["O", 0.2384, 0.7096, 0.2982], ["Si", 0.7646, 0.598, 0.6664], ["Si", 0.7664, 0.2803, 0.4727], ["O", 0.3775, 0.7363, 0.5278], ["Si", 0.3221, 0.6984, 0.5884], ["O", 0.6489, 0.9039, 0.4908], ["O", 0.4095, 0.6245, 0.6172], ["O", 0.3331, 0.7827, 0.8033], ["O", 0.7713, 0.3951, 0.3112], ["O", 0.4227, 0.2231, 0.2253], ["O", 0.4523, 0.9928, 0.8786], ["O", 0.2129, 0.4458, 0.2999], ["O", 0.431, 0.1621, 0.5912], ["Si", 0.7391, 0.8218, 0.8162], ["La", 0.4266, 0.0509, 0.688], ["La", 0.8173, 0.5983, 0.5127], ["O", 0.6111, 0.4457, 0.4753], ["O", 0.3455, 0.9217, 0.3714], ["Si", 0.2075, 0.281, 0.7795], ["Si", 0.2443, 0.8532, 0.3201], ["O", 0.1653, 0.5917, 0.6099], ["O", 0.8735, 0.1344, 0.8797], ["La", 0.4131, 0.1584, 0.4191], ["Si", 0.1598, 0.856, 0.4908], ["La", 0.9335, 0.0945, 0.4071], ["O", 0.9946, 0.1113, 0.5264], ["Si", 0.3494, 0.9283, 0.8279], ["O", 0.0364, 0.9554, 0.5982], ["O", 0.8169, 0.3496, 0.4138], ["La", 0.1763, 0.4093, 0.6695], ["Si", 0.697, 0.838, 0.5375], ["H", 0.0286, 0.2999, 0.2145], ["H", 0.4561, 0.1776, 0.201], ["H", 0.4043, 0.4167, 0.2008], ["H", 0.4571, 0.5731, 0.2146], ["H", 0.265, 0.6859, 0.8987], ["H", 0.9628, 0.2198, 0.8771], ["H", 0.895, 0.9935, 0.8666], ["H", 0.0135, 0.6979, 0.8485]]}, "definitions": "The barrier for holes is the channel's valence edge less the insulator's, and that for electrons is the insulator's conduction edge less the channel's. By our own rule, the glass's valence edge passes over one filled level for every 20 anions, which in oxides usually puts it 0.2 to 0.7 eV under the highest, and with nitrogen can put it further. Its conduction edge passes over up to as many empty levels that are spread over fewer than ten atoms.", "run_times": ["r²SCAN and HSE06 on the channel in our DFT code, 2 runs (3 to 12 atoms): 8 to 30 s each on 16 vCPUs (AMD EPYC, Intel Xeon).", "melt, quench and vibrations of the glass with PET-MAD, 6 runs (112 atoms): 1,949 to 2,708 s each on 4 vCPUs (AMD EPYC).", "r²SCAN relaxation of the glass in our DFT code, 6 runs (112 atoms): 209 to 543 s each on 16 vCPUs (AMD EPYC).", "levels of the glass in our DFT code, once with HSE06 and twice with dielectric-dependent PBE0, 6 runs (112 atoms): 307 to 638 s each on 16 vCPUs (AMD EPYC).", "melt and quench of the film with PET-MAD, 16 runs (124 atoms): 899 to 2,274 s each on 4 vCPUs (AMD EPYC, Intel Xeon).", "relaxation of the sheet on the film with PET-MAD and D3, 16 runs (160 atoms): 466 to 1,308 s each on 4 vCPUs (AMD EPYC).", "r²SCAN+rVV10 relaxation of the stack in our DFT code, 16 runs (160 atoms): 60 to 204 s each on 16 vCPUs (AMD EPYC, Intel Xeon)."]}